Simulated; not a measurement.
{"step": "AlH3(N(CH3)3)* → AlH3* + N(CH3)3*", "covered_by": "Ti*, 25 in the cell, or 17.9 a nm²", "face": "Al₃Ti(110)", "about": "Part of a network of reactions for the thermal atomic layer deposition of Al3Ti on itself. The slab was cut from the crystal at rev-vdW-DF2's lattice (a = 3.833, c = 8.610 Å), and is 8.1 Å thick, with its lowest 57% of atoms held and Al outermost. In rev-vdW-DF2 it had the lowest surface energy of 23 endings of 9 low-index faces that aren't polar, each in its smallest cell, at chemical potentials midway between those of the film's equilibria with its two neighbouring solids. In rev-vdW-DF2's tests of this slab with Cl, CO and an adatom, a finer k-mesh than the energies' moved an energy of adsorption by up to 0.03 eV (1.9%), a wider cell (where the site was the same) by 0.007 eV (0.5%), and more held layers by 0.07 eV (4.5%), where the percentages are of those energies' mean size.", "method": "Plane-wave PAW DFT in our DFT code. rev-vdW-DF2 made the structures and vibrations, from starts that learned potentials proposed, and r²SCAN+rVV10, optB88-vdW and RPBE are single points on those structures. optB88-vdW is close kin to rev-vdW-DF2, so their agreement shows little. RPBE has no dispersion, so it binds large fragments too weakly, to the slab and to each other. A star marks what is adsorbed. Energies are electronic, with no zero-point energy unless they say so. PET-MAD ran with D3 dispersion. The slab is Al66Ti18, with its lowest 48 atoms held, in a cell of 1.40 nm² by 30 Å, with a dipole correction. Its k-mesh is 2×2 shifted for structures and 3×3 shifted for energies, which are extrapolated from a Gaussian smearing of 0.2 eV. Each energy had a search for lower electronic states. rev-vdW-DF2's also tested for a magnet, and the other methods have spin only where it found one. But r²SCAN+rVV10, which favours magnets, was tried with spin on this layer in any case. In a bond or a structure the slab's atoms are marked (s) and the layer's (l), and z is from the slab's highest atom under the layer alone. Atoms count as bonded within 1.22 times the sum of their covalent radii plus 0.1 Å, and hollows of different stacking aren't told apart. Wavenumbers are with the slab held still, so by the reduced mass the stretch of a bond to one of its atoms is too low, by up to about half where that atom is much the lighter. The layer is held still too, so the stretch of a heavy atom's bond to one of its light atoms can be several times too low. The layer serves as the surface. Its atoms stay near their places in the lowest arrangement found in which all touch the slab, and none of the slab's moves by over about 1.8 Å. Each energy is taken against that layer alone. Whatever the equation names is added to the whole layer. Whether such a layer would form, or last at a process's temperature, isn't tested here. Each reactant and product is at its lowest found, in a cell of its own with the whole layer.", "the_layer_alone_in_rev-vdW-DF2": {"copies_by_their_bonds": {"Ti to 1 Al": 11, "Ti to 4 Al and 1 Ti": 6, "Ti to 5 Al": 6, "Ti to 2 Al": 2}, "contacts_of_bonding_length_between_copies": {"Ti–Ti": 77}, "it_rebuilds_the_face": "It moves atoms of the slab by up to about 1.1 Å."}, "search": "The learned potential PET-MAD began 18 scans and 40 guesses with the bonds half made, and refined the lowest. DFT tried 2 of its lowest paths, and a lower one may exist. Moves between sites are taken to be faster than the step.", "known_errors": ["Against 15 barriers of small molecules on Ru, Rh, Ir and NiAl, derived from measurements (three are those of functionals that match molecular beams, one of them RPBE), the mean absolute error was 0.41 eV (46% of the mean size) in rev-vdW-DF2, 0.50 (55%) in r²SCAN+rVV10, 0.35 (39%) in optB88-vdW and 0.16 (18%) in RPBE. On average rev-vdW-DF2 put the 7 from the gas 0.56 eV (77%) too low, the 5 splittings on the surface 0.29 eV (31%) too low and the 3 recombinations 0.28 eV (22%) too high. In rev-vdW-DF2, 29 differences between them of over 0.2 eV (0.87 on average) were 58% off, and 86% had the right sign. So rev-vdW-DF2 missed our pass mark (0.2 eV and 25%, with differences under 50% off and 85% right in sign). RPBE met it. Trends between faces are barely tested. No measured case had a halogen, a precursor or a large ligand, or was on Mo or a silicide.", "In all 26 whole reactions that were checked against tabulated enthalpies (of metal halides, carbonyls and RuO₄), all four methods put the way from the gaseous precursor to the film too far uphill, by a mean 1.6 to 1.9 eV a molecule (47% to 57% of the mean size). Their spread doesn't show this error, and how it's shared among the steps is unknown.", "That check is of clean faces. Among spectators only two values were checked, water's binding among O on Ru and CO's barrier to burning among O on Rh (with 0.44 of a layer, against the measured 0.5), and the mean absolute error was 0.18 eV (20% of the mean size) in rev-vdW-DF2, 0.33 (37%) in r²SCAN+rVV10, 0.18 (21%) in optB88-vdW and 0.27 (30%) in RPBE. These are too few for a pass.", "A lower arrangement may exist. A fragment that is no step's reactant has seldom had such a start.", "Of 161 random states and tops on covered faces, a search twice as long from another seed found one lower by over 0.1 eV for 29 (18%), by 1.12 eV at most, and only a higher one for 25. It found one for 1 of the 2 that had none.", "In 14 random cases with no spin in the narrower cells, VASP's r²SCAN+rVV10 gave the saddles' heights over their two ends within 0.008 eV of this program's on average (1.0% of their mean size), and 0.04 eV at worst."], "outcome": "The top is a saddle that was converged on DFT's forces, with a negative curvature along its mode. DFT relaxations from its two sides gave the structures before and after it. Those could stop at 0.05 eV/Å, so either may be a shelf and no true minimum.", "top_above_the_reactants_eV": {"covered": {"rev-vdW-DF2": 0.88, "r²SCAN+rVV10": 0.86, "optB88-vdW": 0.86, "RPBE": 0.53, "range": "0.35 eV, 45% of their mean size (0.02 eV without RPBE)"}, "clean": {"rev-vdW-DF2": 0.57, "r²SCAN+rVV10": 0.7, "optB88-vdW": 0.54, "RPBE": 0.46}}, "top_above_the_free_molecule_eV": {"covered": {"rev-vdW-DF2": -3.43, "r²SCAN+rVV10": -3.62, "optB88-vdW": -3.32, "RPBE": -2.72, "range": "0.90 eV, 28% of their mean size (0.30 eV without RPBE)", "signs": "agree"}, "clean": {"rev-vdW-DF2": -0.89, "r²SCAN+rVV10": -0.98, "optB88-vdW": -0.84, "RPBE": -0.17}}, "rise_of_the_top_from_the_clean_face_eV": {"rev-vdW-DF2": -2.55, "r²SCAN+rVV10": -2.65, "optB88-vdW": -2.47, "RPBE": -2.55, "range": "0.18 eV, 7% of their mean size (0.18 eV without RPBE)", "signs": "agree"}, "rates": {"about": "By transition-state theory, at kT/h over the highest in free energy of the top and the two sides, with no tunnelling, diffusion or count of equivalent paths. Where two fragments meet, a constant is per site, and is to be multiplied by both coverages. The adsorbate's atoms vibrate harmonically on a rigid slab, with imaginary modes and those under 50 cm⁻¹ raised to that, which understates the entropy of what is loosely bound. They leave out the layer's own vibrations and the entropy of its arrangements. The products apart have no energy here, so no rise to them is counted.", "°C": [200, 300, 400], "forward": {"rev-vdW-DF2_zero_point_change_to_the_top_eV": -0.09, "rev-vdW-DF2_prefactor_over_the_top_at_300_°C_per_s": "1.0e+14", "log10_rate_constant_per_s": {"rev-vdW-DF2": [5.5, 7.0, 8.1], "r²SCAN+rVV10": [5.8, 7.3, 8.3], "optB88-vdW": [5.8, 7.3, 8.3], "RPBE": [9.3, 10.2, 10.8], "range": [3.8, 3.2, 2.7], "range_without_RPBE": [0.3, 0.3, 0.2]}}, "from_the_gas": {"about": "Of an ideal gas that is trapped at every collision, and then either leaves or takes this step, on 15 sites a nm².", "collisions_per_site_and_s_at_10_Pa": [8600.0, 7800.0, 7200.0], "log10_chance_per_collision": {"rev-vdW-DF2": [0.0, 0.0, 0.0], "r²SCAN+rVV10": [0.0, 0.0, 0.0], "optB88-vdW": [0.0, 0.0, 0.0], "RPBE": [0.0, 0.0, 0.0], "range": [0.0, 0.0, 0.0], "range_without_RPBE": [0.0, 0.0, 0.0]}}}, "in_rev-vdW-DF2": {"apart": {"AlH3(N(CH3)3)*": "Al to 7 Ti; H to 2 Ti (×3)"}, "along_the_path": {"before": {"eV_against_the_top_on_the_structures_mesh": -0.88, "parting_Al1–N6_Å": 2.14, "bonded": "Al to 6 Ti; H to 2 Ti (×3)"}, "top": {"eV_against_the_top_on_the_structures_mesh": 0.0, "parting_Al1–N6_Å": 3.67, "bonded": "Al to 6 Ti; H to 2 Ti (×3)"}, "after": {"eV_against_the_top_on_the_structures_mesh": -0.74, "parting_Al1–N6_Å": 4.26, "bonded": "Al to 7 Ti; N to 1 Ti; H to 2 Ti (×3)"}}, "at_the_top": {"bonds_to_the_slab_Å": {"Al1–Ti(l)": [2.71, 2.71, 2.73, 2.75, 2.82, 2.87], "H15–Ti(l)": [1.93, 1.93], "H16–Ti(l)": [1.93, 2.03], "H17–Ti(l)": [1.94, 2.01]}, "own_bonds_Å": {"C2–N6": 1.45, "N6–C7": 1.45, "N6–C11": 1.45, "Al1–H15": 2.03, "Al1–H16": 1.88, "Al1–H17": 1.93}, "bader_charge_e": -1.7, "bader_charges_e": {"Al1": 0.49, "C2": 0.34, "N6": -0.96, "C7": 0.34, "C11": 0.32}, "work_function_eV": {"the_layer_alone": 3.64, "with_it": 3.52}, "wavenumbers_cm-1": "46i 44 47 56 64 78 167 240 250 261 262 265 342 415 420 526 638 700 811 827 933 964 1033 1036 1038 1078 1083 1110 1160 1170 1263 1267 1293 1379 1390 1418 1424 1425 1431 1441 1453 1456 2799 2811 2823 2886 2944 2963 2965 2999 3007", "structure_Å": "Al1 0.00 0.00 2.78; C2 -2.51 -0.60 6.06; H3 -1.58 -1.18 6.19; H4 -3.11 -1.09 5.28; H5 -3.08 -0.63 7.01; N6 -2.18 0.75 5.64; C7 -1.30 1.42 6.58; H8 -1.76 1.57 7.58; H9 -0.38 0.83 6.71; H10 -1.02 2.41 6.18; C11 -3.38 1.53 5.38; H12 -3.10 2.53 5.00; H13 -3.99 1.02 4.61; H14 -4.02 1.67 6.28; H15 -2.02 -0.11 2.97; H16 -0.69 1.66 3.32; H17 -0.62 -1.75 3.29; Ti(l) 0.52 -2.51 1.91; Ti(l) -2.22 1.55 1.99; Ti(l) 0.21 2.58 1.87; Ti(l) 1.62 0.05 0.59; Ti(l) -2.13 -1.74 1.95; Ti(l) -0.94 -0.07 0.25"}}, "notes": ["Past the top further bonds part, to give AlH2* + N(CH3)3* + H*, so the path doesn't end at the equation's products."], "doubts": ["Some of these results are doubtful; see the notes after them."], "notes_on_the_results": {"doubts": ["AlH3(N(CH3)3)* has a moment in r²SCAN+rVV10 that differs from rev-vdW-DF2's by over 2 μB, so that energy may include the slab's own magnetism.", "AlH3(N(CH3)3)* had the program's warning on its electronic state: changed order, unconfirmed state.", "In rev-vdW-DF2 1 of 4 starts of AlH3(N(CH3)3)* didn't stay as they were. The lowest of those moved an atom of the surface by 2.2 Å, 0.17 eV above the given state.", "On PET-MAD 75 of 112 starts of AlH3(N(CH3)3)* broke up, so it may split as it lands. Its state is only the lowest that stayed whole.", "The top moves an atom of the slab or the layer by 0.91 Å, so it doesn't simply lie on the face as that was cut.", "The top had the program's warning on its electronic state: changed order, unconfirmed state.", "The layer alone had the program's warning on its electronic state: changed order."]}, "run_times": ["a search for a fragment's layers with the learned potential PET-MAD (114 atoms): 2,484 s on 16 vCPUs (AMD EPYC).", "anneals by molecular dynamics, and relaxations with a learned potential, and not DFT (109 atoms): 107 s on one shared H100.", "relaxations with a learned potential, and not DFT (109 atoms): 1 s on one shared H100.", "rev-vdW-DF2 relaxation of a slab in our DFT code, 3 runs (109 atoms): 251 to 333 s each on 16 vCPUs (AMD EPYC, Intel Xeon).", "rev-vdW-DF2 single point on a slab in our DFT code, with a search for lower electronic states, 4 runs (109 to 126 atoms): 84 to 785 s each on 16 vCPUs (AMD EPYC, Intel Xeon).", "a search for a fragment's poses with the learned potential PET-MAD (126 atoms): 2,383 s on 16 vCPUs (AMD EPYC).", "a search for a step's saddles with the learned potential PET-MAD (126 atoms): 1,860 s on 16 vCPUs (AMD EPYC).", "rev-vdW-DF2 search for a saddle and its ends in our DFT code, with the learned potential PET-MAD choosing the steps, 2 runs (126 atoms): 2,606 to 5,235 s each on 16 vCPUs (Intel Xeon).", "r²SCAN+rVV10 single point on a slab in our DFT code, with a search for lower electronic states, 2 runs (109 to 126 atoms): 352 to 562 s each on 16 vCPUs (Intel Xeon).", "optB88-vdW single point on a slab in our DFT code, with a search for lower electronic states, 2 runs (109 to 126 atoms): 76 to 258 s each on 16 vCPUs (AMD EPYC, Intel Xeon).", "RPBE single point on a slab in our DFT code, with a search for lower electronic states, 2 runs (109 to 126 atoms): 67 to 85 s each on 16 vCPUs (AMD EPYC, Intel Xeon).", "r²SCAN+rVV10 single point on a slab in our DFT code, with a search for lower electronic states, 2 runs (109 to 126 atoms): 2,375 to 4,702 s each on 32 vCPUs (AMD EPYC, Intel Xeon).", "rev-vdW-DF2 relaxation of a held top in our DFT code, with the learned potential PET-MAD choosing the steps (126 atoms): 178 s on 16 vCPUs (Intel Xeon).", "rev-vdW-DF2 force constants of an adsorbate by finite differences in our DFT code, 3 runs (126 atoms): 1,042 to 1,683 s each on 16 vCPUs (Intel Xeon)."]}